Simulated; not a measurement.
{"material": "amorphous SiO₂/largely crystalline HfO₂ with an oxide layer of 50% Dy and 50% Pa", "family": "dipole layers between amorphous silica and largely crystalline hafnia", "design": {"dopant": "Dy", "codopant": "Pa", "share": 50}, "added_cations_1e14_per_cm2": {"Dy": 3.63, "Pa": 3.63}, "method": "Learned potentials made this structure. NEP89 quenched the two films, and PET-MAD relaxed them, and then, with every mass set to 25 u, melted the middle of the stack at 5000 K, held it at 3200 K for 4.5 ps, cooled it to 1400 K in 9 ps and then to 100 K, and relaxed it. r²SCAN in our DFT code at 500 eV (PAW, Γ point, dipole correction) then relaxed it for up to 12 steps, towards 0.12 eV/Å. Atoms tagged 0 stayed where the potentials put them, and those tagged 2 moved as one body. The undoped stacks' and crystalline oxides' values were calculated beforehand in our DFT code, with the same PAW files. A threshold shift is the vacuum step of a blank, which is the same stack with a layer of HfO₂, less this stack's. The learned potential is poor for open 4f shells, so it melted Y in place of Dy, and only the DFT relaxation tells the two apart. There Dy is trivalent, with its 4f electrons held in the core, so their levels are left out of the gap.", "check_against_measurements": "This method missed its check: for six elements, differences between mean shifts were 0.32 V off, where 0.25 was allowed and predicting no change gives 0.44. That supports a large change's direction, and not its size. The other quantities are unchecked. Measured with Dy alone, in other stacks: about −0.25 V from a 1 nm cap, of which an unknown share reached the interface (Van Elshocht et al., Journal of Vacuum Science and Technology B 27, 209, 2009). No measured shift was compared for Pa.", "limits": "There is no silicon channel, gate metal or fixed charge, and the layer was put at the interface by hand. The potentials have no explicit long-range electrostatics. PET-MAD's energies favour large dipoles more than r²SCAN's do, so it probably exaggerates differences between layers. The slab's free faces can set its gap. The melt's height is fixed by an assumed volume for each oxide, which the added thickness mostly repeats.", "note": "This is one small glass. Its step scatters from glass to glass by 0.6 to 1.2 V, depending on the layer, so only the mean of many is a prediction. A state's shares are as our DFT code divides it among the atoms, and another division would give other shares.", "caution": "Some of these results are doubtful; see the notes after them.", "zero_of_the_shifts": "The blank only adds HfO₂ to HfO₂, which should shift nothing, yet its vacuum step lies 0.26 ± 0.05 V from that of the stack with no layer, for an unknown cause. So the zero of these shifts is unsure by about that much, and those from the blank were mostly more negative than the measured ones. This layer's mean shift is negative from the blank and positive from the stack with no layer, so the calculation doesn't show which way it moves a threshold.", "threshold_shift_of_all_cells_V": {"mean": -0.192, "standard_error": 0.068, "cells": 128, "mean_from_the_stack_with_no_layer": 0.073}, "r2SCAN": {"vacuum_step_hafnia_less_silica_eV": -2.086, "slab_gap_eV": 2.74, "highest_filled_state_shares": {"Si": 0.02, "O": 0.91, "Hf": 0.0, "Dy": 0.03, "Pa": 0.04}, "lowest_empty_state_shares": {"Si": 0.0, "O": 0.09, "Hf": 0.01, "Dy": 0.0, "Pa": 0.9}, "threshold_shift_V": 0.169, "largest_force_left_eV_per_angstrom": 0.07, "dopants": {"Dy": {"effective_coordination_number": 5.07, "oxygen_bond_angstrom": 2.245, "share_of_its_oxygens_on_Si": 0.5, "share_of_its_oxygens_on_Hf": 0.33}, "Pa": {"effective_coordination_number": 4.39, "oxygen_bond_angstrom": 2.132, "share_of_its_oxygens_on_Si": 0.48, "share_of_its_oxygens_on_Hf": 0.33}}, "Si_O_Si_bridges": 40, "oxygens_on_one_Si": 16, "O_O_bonds": 0}, "structure_from_the_learned_potentials": {"cell_angstrom": [10.5, 10.5, 29.0], "elements": "Si Si O O Si O Si O O O O O Si O O O Si O O O O Si O O Si O O O O O Si O O O O O O Si O O Si O O O Si O O O O O O Si O Si O O O Si O Si Si O Si Si Si Si Si O Si O Si O O O O Hf O Hf O O Hf O O Hf Hf Hf O Hf Hf O Hf O O O O O O O O Hf Hf O O O Hf Hf O Hf O O O O O Hf O O Hf Hf O O O Hf O O O O O Hf O O O Hf Hf O O O O Hf Hf Hf O O O O O O O Dy O Pa O O O Dy O Dy Dy Pa O O O O O Pa O Pa O O", "tags": "111011001010100101001111001110011000111011100111001000000111101000000110222122221111121121111222212122212212221121122211112111211122212211212121111111111111111111111111", "positions_angstrom": [[9.986, 0.904, 15.313], [5.98, 5.982, 15.053], [9.554, 7.515, 9.764], [8.092, 8.083, 7.51], [0.737, 2.765, 9.424], [5.599, 5.238, 13.631], [3.524, 4.917, 7.535], [3.116, 3.634, 6.591], [2.741, 0.679, 10.171], [4.098, 6.416, 5.044], [5.577, 4.602, 10.875], [0.769, 2.7, 5.614], [2.986, 10.06, 13.561], [2.774, 8.664, 6.014], [2.64, 6.227, 7.176], [8.45, 3.626, 10.222], [5.498, 5.743, 5.676], [10.213, 1.534, 9.582], [1.29, 6.825, 5.088], [4.812, 10.078, 5.608], [1.367, 9.038, 9.728], [6.376, 4.639, 12.291], [8.402, 1.079, 15.734], [1.231, 7.201, 16.732], [6.309, 0.128, 5.802], [5.06, 5.32, 7.182], [10.434, 8.084, 11.969], [0.196, 4.334, 9.346], [3.609, 4.398, 9.091], [6.863, 2.955, 7.245], [2.055, 2.389, 6.571], [5.353, 2.385, 9.134], [4.786, 2.326, 14.898], [10.346, 6.828, 7.429], [1.585, 2.335, 8.129], [8.13, 5.674, 8.523], [2.503, 0.927, 12.745], [8.916, 0.949, 10.317], [7.628, 1.205, 9.396], [6.619, 6.899, 5.62], [2.653, 1.742, 11.359], [9.279, 9.868, 10.459], [6.031, 7.846, 11.674], [3.594, 10.123, 8.043], [2.75, 7.057, 5.783], [7.789, 5.445, 12.251], [4.282, 9.463, 12.799], [4.02, 8.859, 10.22], [6.418, 1.572, 5.043], [9.166, 7.465, 5.188], [8.797, 1.503, 11.84], [3.431, 10.082, 6.436], [10.021, 4.987, 5.677], [7.791, 7.989, 5.902], [2.642, 0.963, 6.073], [6.151, 4.342, 5.068], [6.517, 0.387, 7.387], [10.421, 8.713, 10.483], [9.908, 9.706, 15.214], [2.896, 9.735, 9.504], [4.65, 3.539, 10.057], [9.66, 3.036, 7.598], [9.084, 4.233, 8.896], [9.029, 7.041, 8.349], [10.364, 6.546, 5.818], [6.956, 3.012, 5.612], [6.589, 1.735, 8.272], [8.534, 3.008, 5.216], [9.867, 3.431, 6.023], [6.749, 3.097, 12.701], [4.475, 8.23, 11.675], [7.341, 9.453, 5.349], [5.988, 7.448, 23.951], [8.38, 9.197, 21.944], [3.18, 0.447, 23.899], [5.712, 4.274, 17.957], [5.658, 2.198, 22.14], [9.797, 0.444, 22.429], [5.987, 0.448, 23.952], [3.13, 9.198, 21.942], [0.375, 7.459, 18.611], [4.379, 9.124, 18.289], [3.982, 3.903, 20.143], [3.103, 2.022, 19.808], [0.108, 3.941, 18.211], [7.131, 9.197, 23.529], [9.566, 7.445, 20.272], [8.008, 2.295, 19.73], [4.546, 7.447, 22.425], [7.574, 9.52, 13.7], [2.983, 9.271, 19.787], [1.796, 0.412, 20.164], [0.017, 1.831, 14.149], [5.658, 5.697, 22.139], [3.13, 2.198, 21.942], [0.738, 0.444, 23.955], [3.13, 5.7, 21.942], [4.378, 0.431, 20.274], [8.428, 3.948, 23.903], [8.205, 5.736, 19.785], [1.883, 5.694, 23.53], [5.987, 3.948, 23.953], [0.408, 9.196, 22.142], [4.338, 7.496, 20.328], [7.132, 5.696, 23.53], [1.883, 2.195, 23.529], [4.688, 6.629, 15.788], [7.132, 2.196, 23.53], [0.738, 3.945, 23.957], [3.178, 3.947, 23.898], [9.579, 5.784, 18.249], [3.725, 1.348, 17.959], [8.379, 2.198, 21.945], [5.651, 7.531, 18.688], [9.632, 9.191, 18.305], [3.179, 7.448, 23.901], [9.795, 7.445, 22.43], [4.546, 3.948, 22.425], [6.397, 2.343, 17.965], [9.506, 3.992, 20.23], [7.038, 0.449, 19.636], [3.074, 5.811, 19.913], [0.407, 5.695, 22.143], [8.455, 3.513, 14.583], [3.932, 3.856, 16.951], [6.857, 5.971, 18.18], [0.407, 2.196, 22.144], [5.564, 0.376, 18.127], [4.293, 5.956, 18.331], [1.573, 5.333, 18.737], [0.739, 7.445, 23.954], [1.884, 9.194, 23.528], [9.795, 3.945, 22.43], [1.201, 3.883, 16.53], [8.428, 7.448, 23.904], [8.429, 0.446, 23.902], [7.039, 7.555, 20.139], [8.218, 9.232, 19.772], [4.547, 0.449, 22.426], [0.345, 0.571, 18.715], [5.658, 9.198, 22.139], [1.358, 2.489, 18.923], [8.379, 5.699, 21.944], [1.844, 7.53, 19.982], [7.148, 7.12, 14.842], [3.041, 0.098, 15.114], [1.958, 8.798, 13.793], [1.573, 6.77, 12.785], [3.915, 2.739, 11.275], [6.702, 2.6, 14.88], [6.945, 4.042, 19.771], [3.436, 7.038, 11.939], [0.637, 0.9, 16.584], [2.782, 2.098, 16.063], [9.36, 2.234, 18.263], [1.452, 9.245, 15.925], [7.926, 7.651, 12.454], [2.724, 5.566, 16.354], [1.4, 2.728, 10.956], [0.044, 4.967, 12.638], [2.246, 5.553, 14.468], [6.967, 8.992, 17.952], [1.587, 9.379, 18.221], [9.352, 3.436, 12.48], [6.384, 4.648, 16.022], [7.602, 9.362, 15.618], [5.996, 0.123, 16.163], [9.513, 0.456, 20.274]]}, "structure_after_r2SCAN": {"cell_angstrom": [10.5, 10.5, 29.0], "elements": "Si Si O O Si O Si O O O O O Si O O O Si O O O O Si O O Si O O O O O Si O O O O O O Si O O Si O O O Si O O O O O O Si O Si O O O Si O Si Si O Si Si Si Si Si O Si O Si O O O O Hf O Hf O O Hf O O Hf Hf Hf O Hf Hf O Hf O O O O O O O O Hf Hf O O O Hf Hf O Hf O O O O O Hf O O Hf Hf O O O Hf O O O O O Hf O O O Hf Hf O O O O Hf Hf Hf O O O O O O O Dy O Pa O O O Dy O Dy Dy Pa O O O O O Pa O Pa O O", "tags": "111011001010100101001111001110011000111011100111001000000111101000000110222122221111121121111222212122212212221121122211112111211122212211212121111111111111111111111111", "positions_angstrom": [[10.118, 1.232, 14.946], [6.1, 6.246, 14.747], [9.528, 7.604, 9.754], [8.092, 8.083, 7.51], [0.727, 2.775, 9.399], [5.771, 5.455, 13.35], [3.524, 4.917, 7.535], [3.116, 3.634, 6.591], [2.765, 0.762, 10.14], [4.098, 6.416, 5.044], [5.644, 4.718, 10.654], [0.769, 2.7, 5.614], [3.228, 10.182, 13.431], [2.774, 8.664, 6.014], [2.64, 6.227, 7.176], [8.392, 3.592, 10.126], [5.498, 5.743, 5.676], [10.211, 1.542, 9.567], [1.29, 6.825, 5.088], [4.812, 10.078, 5.608], [1.356, 9.14, 9.662], [6.509, 4.803, 12.019], [8.544, 1.348, 15.382], [1.306, 7.493, 16.356], [6.309, 0.128, 5.802], [5.06, 5.32, 7.182], [10.53, 8.192, 11.904], [0.152, 4.335, 9.362], [3.562, 4.419, 9.081], [6.863, 2.955, 7.245], [2.055, 2.389, 6.571], [5.326, 2.395, 9.088], [4.818, 2.655, 14.585], [10.346, 6.828, 7.429], [1.585, 2.335, 8.129], [8.13, 5.674, 8.523], [2.663, 1.056, 12.698], [8.901, 1.035, 10.349], [7.598, 1.2, 9.422], [6.619, 6.899, 5.62], [2.711, 1.853, 11.298], [9.25, 9.935, 10.509], [6.214, 8.019, 11.401], [3.594, 10.123, 8.043], [2.75, 7.057, 5.783], [7.926, 5.595, 11.946], [4.527, 9.598, 12.683], [4.011, 8.942, 10.189], [6.418, 1.572, 5.043], [9.166, 7.465, 5.188], [8.89, 1.645, 11.848], [3.431, 10.082, 6.436], [10.021, 4.987, 5.677], [7.791, 7.989, 5.902], [2.642, 0.963, 6.073], [6.151, 4.342, 5.068], [6.517, 0.387, 7.387], [10.432, 8.822, 10.428], [10.059, 10.06, 14.754], [2.894, 9.814, 9.483], [4.68, 3.602, 9.978], [9.66, 3.036, 7.598], [9.057, 4.22, 8.839], [9.029, 7.041, 8.349], [10.364, 6.546, 5.818], [6.956, 3.012, 5.612], [6.589, 1.735, 8.272], [8.534, 3.008, 5.216], [9.867, 3.431, 6.023], [6.84, 3.274, 12.493], [4.66, 8.346, 11.563], [7.341, 9.453, 5.349], [6.105, 7.825, 23.525], [8.497, 9.574, 21.518], [3.297, 0.824, 23.472], [5.731, 4.587, 17.688], [5.776, 2.575, 21.714], [9.914, 0.821, 22.003], [6.104, 0.825, 23.525], [3.248, 9.576, 21.515], [0.48, 7.792, 18.228], [4.494, 9.484, 17.887], [4.159, 4.278, 19.68], [3.227, 2.39, 19.362], [0.194, 4.288, 17.794], [7.249, 9.574, 23.102], [9.674, 7.81, 19.861], [8.122, 2.628, 19.324], [4.663, 7.825, 21.998], [7.693, 9.703, 13.387], [3.101, 9.643, 19.375], [1.926, 0.79, 19.756], [0.201, 2.236, 13.869], [5.776, 6.074, 21.713], [3.247, 2.576, 21.516], [0.855, 0.821, 23.528], [3.247, 6.078, 21.516], [4.493, 0.81, 19.861], [8.545, 4.325, 23.477], [8.303, 6.08, 19.378], [2.001, 6.072, 23.103], [6.104, 4.326, 23.527], [0.526, 9.573, 21.715], [4.461, 7.858, 19.913], [7.25, 6.074, 23.103], [2.0, 2.572, 23.103], [4.792, 6.934, 15.41], [7.25, 2.573, 23.103], [0.855, 4.322, 23.531], [3.296, 4.324, 23.471], [9.657, 6.138, 17.841], [3.82, 1.664, 17.538], [8.497, 2.576, 21.519], [5.757, 7.886, 18.27], [9.723, 9.519, 17.843], [3.297, 7.825, 23.474], [9.913, 7.822, 22.003], [4.664, 4.325, 21.999], [6.472, 2.694, 17.545], [9.62, 4.358, 19.821], [7.152, 0.791, 19.18], [3.166, 6.191, 19.502], [0.525, 6.072, 21.716], [8.514, 3.8, 14.332], [3.951, 4.156, 16.686], [6.906, 6.275, 17.851], [0.524, 2.573, 21.718], [5.671, 0.721, 17.66], [4.342, 6.359, 17.907], [1.651, 5.685, 18.363], [0.857, 7.822, 23.528], [2.002, 9.571, 23.102], [9.913, 4.322, 22.004], [1.292, 4.218, 16.156], [8.546, 7.825, 23.478], [8.546, 0.823, 23.476], [7.151, 7.935, 19.719], [8.332, 9.587, 19.329], [4.664, 0.826, 22.0], [0.476, 0.945, 18.323], [5.775, 9.575, 21.712], [1.457, 2.857, 18.542], [8.497, 6.076, 21.518], [1.965, 7.89, 19.59], [7.3, 7.356, 14.553], [3.25, 0.228, 14.979], [2.166, 8.938, 13.576], [1.755, 6.899, 12.546], [3.953, 2.867, 11.232], [6.762, 2.891, 14.645], [7.06, 4.358, 19.416], [3.714, 7.107, 11.91], [0.755, 1.216, 16.218], [2.885, 2.403, 15.616], [9.464, 2.588, 17.856], [1.499, 9.534, 15.604], [8.11, 7.787, 12.175], [2.837, 5.872, 16.029], [1.41, 2.779, 10.92], [0.191, 5.173, 12.421], [2.485, 5.634, 14.147], [7.075, 9.317, 17.507], [1.672, 9.709, 17.87], [9.488, 3.651, 12.302], [6.428, 4.928, 15.756], [7.792, 9.635, 15.274], [6.197, 0.489, 15.736], [9.621, 0.811, 19.85]]}, "notes_on_the_results": {"known_limit": "Where our DFT code holds a lanthanide's 4f shell in the core, it uses pslibrary's PAW files with an added f projector. That projector was set by agreement with VASP, so a repeat in VASP isn't wholly independent. "}, "run_times": ["melt and quench of 2 cells with the learned potential PET-MAD, 64 runs (168 atoms): 2,068 to 5,717 s each on 4 vCPUs (AMD EPYC, Intel Xeon).", "r²SCAN relaxation in our DFT code, 128 runs (168 atoms): 324 to 1,745 s each on 16 vCPUs (AMD EPYC, Intel Xeon).", "HSE06 single point in our DFT code, 4 runs (168 atoms): 558 to 1,203 s each on 16 vCPUs (AMD EPYC, Intel Xeon)."]}